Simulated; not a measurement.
{"material": "amorphous Ti₀.₆Hf₀.₄O₂ on monolayer WSe₂", "family": "amorphous insulators on monolayer channels", "design": {"channel": "WSe2", "host": "Ti", "guest": "Hf", "share": 0.4, "nitrogen": 0}, "what": "one periodic stack of amorphous Ti₀.₆Hf₀.₄O₂ and monolayer WSe₂, with two interfaces", "formula": "Hf16Ti24W12H8O84Se24", "method": "A stack is periodic, with one perfect trigonal prismatic sheet of 12 formula units between the two faces of a film of the insulator. The film was melted and quenched alone by the learned potential PET-MAD, with every mass set to 25 u, and four hydrogens on each face, which extra anions balance (two H₂O in an oxide). Restraints kept it within 21 Å, the anions apart, and each hydrogen on an anion near its face. That potential, with D3's dispersion, laid the sheet on the film and set the stack's height. Then r²SCAN+rVV10 relaxed its atoms for up to about eight steps at Γ, and r²SCAN at one other k-point lined up the sheet and the film's middle by the potentials at their atoms. The insulator's edges are medians over 6 cells of the glass alone, which PET-MAD quenched and r²SCAN relaxed. They are from PBE0 with 1/ε∞ of exact exchange, in one snapshot of PET-MAD's zero-point and 300 K vibrations. The sheet is cut from the 2H crystal, as r²SCAN+rVV10 relaxes that. Its edges are the free sheet's in HSE06, each moved as spin–orbit coupling moves r²SCAN's. The code is our DFT code, but for the crystal, the spin–orbit shifts and the glass's ε∞, which are VASP's.", "check_against_measurements": {"summary": "This method failed its check, against 20 barriers for holes by photoemission on MoS₂ and WS₂ of one or more layers. A change of insulator was 1.31 eV off (root mean square), where 0.5 was allowed and predicting no change gives 1.28. The values were 1.0 eV off, and the worst, one each of TiO₂ and ZnO, 2.5 eV. Three changes of channel on silica were 0.95 eV off, against 0.57. Six conduction edges by internal photoemission were from 0.4 eV too low to 1.4 eV too high. These figures are from before hydrogen was tethered to the anions in the melt. The channel's gap, which the barrier for electrons subtracts, is unchecked, as are the density, the permittivity and the bonds.", "properties": {}}, "caveats": ["The barriers rest on the dipoles of the film's faces, which the potential and the assumed amount of hydrogen set, and the standard errors leave that out. The potential feels no long-range field, and nothing keeps a film unpolarised. So a stack's barriers are for the film's middle, between faces whose own can differ by 2 eV. An insulator that is grown on a sheet may meet it quite differently, and its screening of the sheet's gap isn't included.", "A stack has a gap if r²SCAN gives it over 0.3 eV at its one k-point. The others are averaged in, and the mean is unsound if they are the majority.", "By our own rule, a cell is partly crystallised if its cations' strongest Bragg peak is over half a perfect crystal's. Glassy ones have 0.15 to 0.4 of it, and some lie between.", "The hybrid's gaps of these glasses can miss those of real films by about 2 eV either way. Silica's is 9.9 eV against a measured 8.9 (Afanas'ev and Stesmans, 2000).", "The quick quench leaves defects in some films, such as molecules of water, or silicon with under four anions."], "this_stack": {"electron_barrier_ev": -0.115, "hole_barrier_ev": 3.264, "r2scan_gap_at_one_k_point_ev": 1.252}, "mean_of_all_stacks": {"electron_barrier_ev": -0.011, "hole_barrier_ev": 3.162, "percent_with_a_gap": 100.0}, "partly_crystallised": false, "strongest_bragg_peak_of_the_cations": 0.243, "closest_pair_across_without_hydrogen": {"atoms": "Se–O", "angstrom": 2.94}, "hydrogens_on_no_anion": 0, "oxygens_with_two_or_more_hydrogens": 0, "quench_ps": 15.0, "structure_from_learned_potential": {"lattice_angstrom": [[11.424, 0.0, 0.0], [-5.712, 9.894, 0.0], [0.0, 0.0, 23.456]], "sites_fractional": [["W", 0.1641, 0.6694, 0.0681], ["Se", 0.8313, 0.3355, 0.9972], ["Se", 0.8309, 0.3361, 0.1392], ["W", 0.3308, 0.0033, 0.067], ["Se", 0.9981, 0.6675, 0.9962], ["Se", 0.998, 0.671, 0.1384], ["W", 0.1639, 0.1698, 0.0669], ["Se", 0.8304, 0.8357, 0.9961], ["Se", 0.8342, 0.8356, 0.1368], ["W", 0.3313, 0.5032, 0.0685], ["Se", 0.9953, 0.168, 0.9977], ["Se", 0.9974, 0.1682, 0.1388], ["W", 0.4977, 0.836, 0.068], ["Se", 0.1646, 0.5031, 0.998], ["Se", 0.1642, 0.503, 0.1393], ["W", 0.4984, 0.3374, 0.0684], ["Se", 0.1656, 0.0041, 0.9953], ["Se", 0.1635, 0.0035, 0.1364], ["W", 0.6649, 0.6688, 0.0677], ["Se", 0.3322, 0.3378, 0.9972], ["Se", 0.3301, 0.3352, 0.1388], ["W", 0.8303, 0.0019, 0.068], ["Se", 0.4975, 0.6687, 0.9976], ["Se", 0.4992, 0.6704, 0.139], ["W", 0.6645, 0.17, 0.0681], ["Se", 0.3308, 0.8352, 0.9969], ["Se", 0.331, 0.8374, 0.1385], ["W", 0.8313, 0.5025, 0.0679], ["Se", 0.4987, 0.1718, 0.9976], ["Se", 0.4965, 0.1689, 0.1388], ["W", 0.999, 0.8357, 0.0659], ["Se", 0.6647, 0.5024, 0.9969], ["Se", 0.6654, 0.5035, 0.1392], ["W", 0.9974, 0.3359, 0.0684], ["Se", 0.6641, 0.0029, 0.9973], ["Se", 0.6641, 0.0027, 0.1386], ["Hf", 0.1577, 0.6313, 0.4097], ["O", 0.5174, 0.4277, 0.6583], ["O", 0.7639, 0.1834, 0.5547], ["O", 0.5932, 0.9052, 0.6178], ["Hf", 0.4733, 0.89, 0.8345], ["O", 0.4841, 0.2741, 0.745], ["Ti", 0.9072, 0.4612, 0.6779], ["O", 0.7407, 0.8753, 0.2447], ["O", 0.7528, 0.6756, 0.4746], ["Ti", 0.9866, 0.7747, 0.6248], ["O", 0.1984, 0.9346, 0.2533], ["Ti", 0.0937, 0.3306, 0.4703], ["O", 0.1807, 0.5372, 0.6014], ["O", 0.4942, 0.1269, 0.3288], ["O", 0.7206, 0.3837, 0.4869], ["Ti", 0.6813, 0.7653, 0.5146], ["O", 0.8319, 0.4179, 0.7478], ["O", 0.5056, 0.6396, 0.5242], ["O", 0.1474, 0.7627, 0.6048], ["O", 0.3618, 0.3083, 0.338], ["Hf", 0.3726, 0.8869, 0.4902], ["Ti", 0.0936, 0.1075, 0.5472], ["O", 0.2856, 0.4897, 0.706], ["O", 0.5107, 0.5242, 0.793], ["O", 0.7998, 0.9394, 0.549], ["O", 0.2968, 0.4467, 0.4692], ["O", 0.5199, 0.5686, 0.4123], ["O", 0.3891, 0.0728, 0.4639], ["O", 0.7089, 0.4953, 0.3915], ["Hf", 0.7754, 0.0793, 0.4735], ["Hf", 0.3213, 0.4305, 0.3831], ["Ti", 0.4369, 0.2219, 0.5125], ["O", 0.9623, 0.6746, 0.807], ["O", 0.6929, 0.454, 0.8495], ["O", 0.9425, 0.4285, 0.8593], ["O", 0.3516, 0.4705, 0.597], ["O", 0.1377, 0.5238, 0.4913], ["O", 0.1257, 0.3158, 0.5475], ["O", 0.7641, 0.9763, 0.6948], ["O", 0.1168, 0.322, 0.8939], ["O", 0.8506, 0.0463, 0.3947], ["O", 0.9119, 0.6266, 0.6666], ["O", 0.1553, 0.7713, 0.4809], ["Hf", 0.151, 0.3551, 0.6373], ["O", 0.0248, 0.0421, 0.7388], ["Ti", 0.1202, 0.0815, 0.8078], ["O", 0.3283, 0.7226, 0.5376], ["O", 0.9828, 0.1274, 0.4869], ["Ti", 0.5826, 0.0486, 0.5821], ["O", 0.8945, 0.6971, 0.3017], ["Ti", 0.8263, 0.388, 0.4211], ["O", 0.1249, 0.8853, 0.6915], ["O", 0.6719, 0.1428, 0.4252], ["O", 0.9901, 0.3552, 0.6734], ["Hf", 0.3815, 0.1685, 0.3777], ["O", 0.0372, 0.1369, 0.6201], ["O", 0.1899, 0.0229, 0.3751], ["O", 0.5727, 0.9797, 0.5097], ["O", 0.3572, 0.8584, 0.6911], ["Hf", 0.0253, 0.0441, 0.4094], ["Hf", 0.0853, 0.8581, 0.3205], ["O", 0.9089, 0.8755, 0.6522], ["O", 0.8109, 0.1254, 0.2859], ["O", 0.4605, 0.3141, 0.4414], ["O", 0.2486, 0.2601, 0.8045], ["O", 0.7454, 0.8138, 0.79], ["Hf", 0.1303, 0.7927, 0.7666], ["Hf", 0.3792, 0.3696, 0.7431], ["O", 0.1159, 0.6199, 0.7212], ["Ti", 0.5722, 0.7002, 0.8023], ["O", 0.6629, 0.8575, 0.4543], ["Ti", 0.2665, 0.6203, 0.7434], ["O", 0.1513, 0.2437, 0.4098], ["Ti", 0.8009, 0.6746, 0.3635], ["O", 0.9468, 0.2355, 0.7763], ["O", 0.2891, 0.7854, 0.8014], ["O", 0.6727, 0.7088, 0.603], ["O", 0.9666, 0.045, 0.8437], ["O", 0.9158, 0.3005, 0.4558], ["O", 0.1193, 0.9825, 0.5942], ["O", 0.2018, 0.5141, 0.8073], ["O", 0.3751, 0.7695, 0.4225], ["O", 0.9537, 0.8094, 0.4013], ["O", 0.5808, 0.1013, 0.6663], ["Hf", 0.5633, 0.9339, 0.7012], ["O", 0.1652, 0.4736, 0.3806], ["Ti", 0.1139, 0.6149, 0.5571], ["O", 0.9587, 0.5645, 0.4261], ["Ti", 0.6098, 0.4947, 0.4538], ["Ti", 0.9944, 0.7789, 0.4796], ["Ti", 0.5289, 0.5235, 0.5942], ["O", 0.6113, 0.9283, 0.3392], ["O", 0.5232, 0.7627, 0.8652], ["O", 0.1613, 0.7493, 0.3481], ["Hf", 0.8432, 0.0134, 0.7762], ["O", 0.3892, 0.9654, 0.5737], ["Ti", 0.1268, 0.063, 0.6671], ["O", 0.4751, 0.7463, 0.7497], ["Ti", 0.7619, 0.3446, 0.5589], ["Hf", 0.6657, 0.1324, 0.3428], ["O", 0.3316, 0.1017, 0.6576], ["Ti", 0.803, 0.9556, 0.3144], ["Ti", 0.7693, 0.8893, 0.6251], ["O", 0.5544, 0.2169, 0.571], ["O", 0.5502, 0.4317, 0.5355], ["O", 0.7373, 0.366, 0.6401], ["O", 0.0536, 0.9594, 0.4866], ["Ti", 0.3117, 0.5514, 0.5333], ["O", 0.9362, 0.4812, 0.5722], ["Ti", 0.2839, 0.9227, 0.6403], ["O", 0.4048, 0.6091, 0.3287], ["O", 0.2303, 0.2506, 0.6832], ["O", 0.6372, 0.0011, 0.7842], ["O", 0.8019, 0.3311, 0.3483], ["Hf", 0.5392, 0.7619, 0.3858], ["O", 0.482, 0.0265, 0.8859], ["O", 0.2786, 0.1969, 0.5358], ["O", 0.7122, 0.7689, 0.3482], ["Ti", 0.8524, 0.4962, 0.8174], ["O", 0.9738, 0.9818, 0.3212], ["O", 0.1793, 0.9629, 0.8097], ["O", 0.9311, 0.7207, 0.5499], ["Hf", 0.532, 0.2535, 0.668], ["Ti", 0.0536, 0.3713, 0.8335], ["H", 0.2939, 0.9729, 0.2484], ["H", 0.7008, 0.7787, 0.2435], ["H", 0.3425, 0.6218, 0.3055], ["H", 0.8956, 0.2094, 0.2863], ["H", 0.1976, 0.3188, 0.8843], ["H", 0.9522, 0.2759, 0.7377], ["H", 0.62, 0.461, 0.8313], ["H", 0.4969, 0.1155, 0.8786]]}, "structure_after_r2scan": {"lattice_angstrom": [[11.424, 0.0, 0.0], [-5.712, 9.894, 0.0], [0.0, 0.0, 23.456]], "sites_fractional": [["W", 0.0615, 0.5977, 0.0685], ["Se", 0.7279, 0.2628, 0.9964], ["Se", 0.729, 0.2643, 0.1392], ["W", 0.2268, 0.9295, 0.0685], ["Se", 0.8953, 0.596, 0.9961], ["Se", 0.8941, 0.5973, 0.139], ["W", 0.0607, 0.096, 0.0679], ["Se", 0.7276, 0.763, 0.9954], ["Se", 0.7259, 0.7599, 0.1364], ["W", 0.2278, 0.4305, 0.0684], ["Se", 0.8953, 0.0974, 0.9962], ["Se", 0.8947, 0.0973, 0.1386], ["W", 0.395, 0.7635, 0.0681], ["Se", 0.0618, 0.4324, 0.9979], ["Se", 0.061, 0.4304, 0.1396], ["W", 0.396, 0.265, 0.0692], ["Se", 0.0623, 0.9307, 0.9961], ["Se", 0.0588, 0.9286, 0.1391], ["W", 0.5598, 0.5948, 0.0665], ["Se", 0.2301, 0.2636, 0.9984], ["Se", 0.2272, 0.263, 0.1397], ["W", 0.7287, 0.9301, 0.0675], ["Se", 0.3926, 0.596, 0.9962], ["Se", 0.3957, 0.597, 0.1391], ["W", 0.5627, 0.0964, 0.0683], ["Se", 0.2283, 0.7641, 0.9969], ["Se", 0.2285, 0.7637, 0.1397], ["W", 0.7281, 0.4301, 0.0675], ["Se", 0.3943, 0.0978, 0.9986], ["Se", 0.3961, 0.0969, 0.1391], ["W", 0.8949, 0.7628, 0.0667], ["Se", 0.5606, 0.4282, 0.9961], ["Se", 0.5632, 0.4322, 0.1393], ["W", 0.895, 0.2638, 0.0678], ["Se", 0.5618, 0.9297, 0.9972], ["Se", 0.5631, 0.9294, 0.1395], ["Hf", 0.1931, 0.6607, 0.4095], ["O", 0.5424, 0.4436, 0.658], ["O", 0.7945, 0.2039, 0.5564], ["O", 0.6165, 0.9204, 0.6191], ["Hf", 0.4942, 0.9012, 0.8338], ["O", 0.5112, 0.2906, 0.7451], ["Ti", 0.9405, 0.4813, 0.6776], ["O", 0.8013, 0.9134, 0.2437], ["O", 0.7798, 0.6967, 0.4796], ["Ti", 0.0171, 0.7934, 0.6235], ["O", 0.2332, 0.9764, 0.2569], ["Ti", 0.1239, 0.3555, 0.4707], ["O", 0.2117, 0.5615, 0.6041], ["O", 0.5301, 0.1589, 0.3309], ["O", 0.7515, 0.4044, 0.488], ["Ti", 0.7044, 0.7871, 0.5139], ["O", 0.861, 0.4353, 0.7465], ["O", 0.532, 0.6579, 0.5255], ["O", 0.1813, 0.7857, 0.6058], ["O", 0.3892, 0.3312, 0.339], ["Hf", 0.406, 0.9103, 0.4907], ["Ti", 0.1275, 0.1172, 0.5448], ["O", 0.3124, 0.5029, 0.7069], ["O", 0.5286, 0.5366, 0.7933], ["O", 0.8214, 0.9591, 0.5488], ["O", 0.3285, 0.4726, 0.4687], ["O", 0.552, 0.594, 0.4112], ["O", 0.4252, 0.0978, 0.4648], ["O", 0.747, 0.5269, 0.3928], ["Hf", 0.807, 0.0996, 0.4742], ["Hf", 0.3499, 0.455, 0.383], ["Ti", 0.4726, 0.2467, 0.5122], ["O", 0.9935, 0.693, 0.8022], ["O", 0.7207, 0.485, 0.8462], ["O", 0.9578, 0.4428, 0.8588], ["O", 0.3802, 0.4897, 0.5982], ["O", 0.1668, 0.5495, 0.4919], ["O", 0.1615, 0.3541, 0.5471], ["O", 0.7891, 0.9889, 0.6947], ["O", 0.101, 0.3062, 0.8946], ["O", 0.882, 0.0684, 0.397], ["O", 0.9451, 0.6488, 0.667], ["O", 0.1933, 0.8034, 0.4784], ["Hf", 0.1797, 0.3744, 0.6368], ["O", 0.048, 0.0558, 0.7376], ["Ti", 0.1431, 0.0901, 0.807], ["O", 0.3566, 0.743, 0.5375], ["O", 0.0154, 0.1514, 0.4896], ["Ti", 0.6143, 0.0692, 0.5832], ["O", 0.9276, 0.7284, 0.2966], ["Ti", 0.8622, 0.4181, 0.4238], ["O", 0.1524, 0.907, 0.6895], ["O", 0.7021, 0.1604, 0.4261], ["O", 0.0174, 0.37, 0.6731], ["Hf", 0.4107, 0.1924, 0.3779], ["O", 0.071, 0.158, 0.6152], ["O", 0.22, 0.0436, 0.3785], ["O", 0.6048, 0.9985, 0.5112], ["O", 0.3841, 0.8933, 0.6971], ["Hf", 0.0568, 0.0669, 0.4108], ["Hf", 0.1174, 0.887, 0.3195], ["O", 0.9421, 0.9004, 0.6475], ["O", 0.8471, 0.1572, 0.2879], ["O", 0.4956, 0.3384, 0.441], ["O", 0.2701, 0.2685, 0.8038], ["O", 0.767, 0.8213, 0.7874], ["Hf", 0.163, 0.8094, 0.7631], ["Hf", 0.4019, 0.3813, 0.744], ["O", 0.1455, 0.6321, 0.7195], ["Ti", 0.5942, 0.7133, 0.8028], ["O", 0.6891, 0.8778, 0.4526], ["Ti", 0.2879, 0.6254, 0.748], ["O", 0.1806, 0.2674, 0.4111], ["Ti", 0.8299, 0.6999, 0.3575], ["O", 0.9622, 0.243, 0.7765], ["O", 0.308, 0.7874, 0.8027], ["O", 0.7009, 0.7266, 0.6043], ["O", 0.9874, 0.0475, 0.8424], ["O", 0.9459, 0.3245, 0.4574], ["O", 0.1533, 0.999, 0.5925], ["O", 0.2187, 0.5141, 0.8095], ["O", 0.4072, 0.796, 0.4214], ["O", 0.9771, 0.8255, 0.3995], ["O", 0.6129, 0.1219, 0.6667], ["Hf", 0.5881, 0.9514, 0.7019], ["O", 0.1927, 0.4972, 0.3825], ["Ti", 0.145, 0.6373, 0.5588], ["O", 0.9934, 0.5982, 0.4321], ["Ti", 0.6402, 0.5214, 0.4529], ["Ti", 0.0224, 0.7872, 0.4762], ["Ti", 0.5571, 0.5423, 0.5945], ["O", 0.6455, 0.9569, 0.337], ["O", 0.5458, 0.7754, 0.8652], ["O", 0.1849, 0.7695, 0.3473], ["Hf", 0.8643, 0.0218, 0.7769], ["O", 0.4212, 0.9852, 0.5745], ["Ti", 0.1484, 0.0809, 0.6662], ["O", 0.4962, 0.7611, 0.7504], ["Ti", 0.794, 0.3656, 0.56], ["Hf", 0.6996, 0.1611, 0.3439], ["O", 0.3633, 0.1277, 0.6552], ["Ti", 0.8398, 0.9874, 0.3136], ["Ti", 0.7939, 0.9062, 0.6249], ["O", 0.5859, 0.2372, 0.5712], ["O", 0.5794, 0.4522, 0.5354], ["O", 0.7676, 0.3885, 0.6402], ["O", 0.074, 0.9708, 0.486], ["Ti", 0.3364, 0.569, 0.5344], ["O", 0.9681, 0.498, 0.5752], ["Ti", 0.3155, 0.95, 0.6406], ["O", 0.4337, 0.6325, 0.3282], ["O", 0.2518, 0.2647, 0.684], ["O", 0.6631, 0.0127, 0.7844], ["O", 0.8354, 0.3604, 0.3519], ["Hf", 0.5713, 0.7896, 0.3822], ["O", 0.4928, 0.032, 0.8826], ["O", 0.309, 0.2188, 0.5327], ["O", 0.7435, 0.7977, 0.3461], ["Ti", 0.8774, 0.5172, 0.8155], ["O", 0.0088, 0.0096, 0.3242], ["O", 0.2089, 0.9768, 0.8069], ["O", 0.9699, 0.7311, 0.548], ["Hf", 0.5636, 0.275, 0.6685], ["Ti", 0.0624, 0.3774, 0.8346], ["H", 0.3098, 0.0232, 0.2321], ["H", 0.7884, 0.8253, 0.2348], ["H", 0.3776, 0.6436, 0.3006], ["H", 0.9311, 0.2402, 0.2823], ["H", 0.1815, 0.2983, 0.893], ["H", 0.9675, 0.2836, 0.7383], ["H", 0.645, 0.4866, 0.8279], ["H", 0.4722, 0.0947, 0.9006]]}, "definitions": "The barrier for holes is the channel's valence edge less the insulator's, and that for electrons is the insulator's conduction edge less the channel's. By our own rule, the glass's valence edge passes over one filled level for every 20 anions, which in oxides usually puts it 0.2 to 0.7 eV under the highest, and with nitrogen can put it further. Its conduction edge passes over up to as many empty levels that are spread over fewer than ten atoms.", "run_times": ["r²SCAN and HSE06 on the channel in our DFT code, 2 runs (3 to 12 atoms): 24 to 45 s each on 16 vCPUs (AMD EPYC, Intel Xeon).", "melt, quench and vibrations of the glass with PET-MAD, 6 runs (105 atoms): 894 to 1,101 s each on 4 vCPUs (Intel Xeon).", "r²SCAN relaxation of the glass in our DFT code, 6 runs (105 atoms): 194 to 494 s each on 16 vCPUs (AMD EPYC).", "levels of the glass in our DFT code, once with HSE06 and twice with dielectric-dependent PBE0, 6 runs (105 atoms): 345 to 821 s each on 16 vCPUs (AMD EPYC, Intel Xeon).", "melt and quench of the film with PET-MAD, 16 runs (132 atoms): 2,167 to 2,782 s each on 4 vCPUs (AMD EPYC).", "relaxation of the sheet on the film with PET-MAD and D3, 16 runs (168 atoms): 325 to 737 s each on 4 vCPUs (AMD EPYC, Intel Xeon).", "r²SCAN+rVV10 relaxation of the stack in our DFT code, 16 runs (168 atoms): 107 to 567 s each on 16 vCPUs (AMD EPYC, Intel Xeon)."]}